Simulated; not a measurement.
{"formula": "FrTi2Cl7", "space_group": "P2_1/m", "property": "magnetic ground state among collinear orders", "method": {"name": "r²SCAN+U+rVV10 (U = 1.4 eV on Ti)", "program": "dft", "known_error": "On oxides and halides with a U in our tests, it told rightly whether a magnet has a net moment or is an antiferromagnet in 158 of 184, missed measured ordered moments by 0.3 μB on average, and gave an order to 10 of 11 that really have none."}, "notes": ["The moments are spins alone, and a site's is that within a sphere whose radius is about 0.4 of its atom's shortest bond.", "The values with spin–orbit coupling rest on a further run, with no atom moved and the spins started along c. All the others leave it out.", "Nearly all the compounds of Fr from which the hull is built are copies of like elements' compounds, so a missing competing phase is likelier than usual.", "In our tests on five chlorides and bromides, the gap in r²SCAN with a U was up to 1.5 eV too narrow.", "A U can give moments to a compound with one d electron that really has none, as it does the metal SrVO₃, and VO₂, whose ions really pair."], "caution": "Some of these results are doubtful; see the notes after them.", "structure": {"cell": {"a": 6.306, "b": 11.75, "c": 7.297, "beta": 91.09}, "sites": [["Fr", "2e", 0.0584, 0.25, 0.3617], ["Ti", "4f", 0.4066, 0.1105, 0.8556], ["Cl", "2e", 0.1092, 0.25, 0.8635], ["Cl", "2e", 0.5643, 0.25, 0.6416], ["Cl", "2e", 0.5532, 0.25, 0.088], ["Cl", "4f", 0.2549, 0.0048, 0.6282], ["Cl", "4f", 0.2654, 0.5011, 0.1096]], "relaxed_in": "r²SCAN+U+rVV10 (U = 1.4 eV on Ti)", "starting_structure": "a guess, made by putting other elements into another crystal's structure, with its cell estimated from like compounds, by learned potentials and a fit to DFT's volumes"}, "values": {"magnetic_order": "antiferromagnetic", "kind_of_order_is_decided_in_this_method": true, "net_moment_μB_per_formula_unit": 0.0, "site_moments_μB": {"Ti": [0.79, -0.79]}, "with_spin_orbit": {"sizes_of_spin_moments_μB": {"Ti": 0.79}}, "without_it_on_the_same_k_points": {"sizes_of_spin_moments_μB": {"Ti": 0.79}}, "list_of_orders": [{"order": "the ground state's order (spins opposed in none of the Ti–Ti pairs at 3.27 Å, all at 3.60 Å, all at 5.92 Å and all at 6.16 Å)", "energy_meV_per_magnetic_atom": -4.5}, {"order": "spins opposed in none of the Ti–Ti pairs at 3.27 Å, all at 3.60 Å, none at 5.92 Å and all at 6.16 Å", "energy_meV_per_magnetic_atom": -4.5}, {"order": "spins opposed in none of the Ti–Ti pairs at 3.27 Å, all at 3.60 Å, all at 5.92 Å and none at 6.16 Å", "energy_meV_per_magnetic_atom": -4.5}, {"order": "spins opposed in none of the Ti–Ti pairs at 3.27 Å, all at 3.60 Å, none at 5.92 Å and none at 6.16 Å", "energy_meV_per_magnetic_atom": -4.4}, {"order": "spins opposed in all of the Ti–Ti pairs at 3.27 Å, all at 3.60 Å, none at 5.92 Å and all at 6.16 Å", "energy_meV_per_magnetic_atom": -4.0}, {"order": "parallel spins", "energy_meV_per_magnetic_atom": 0}]}, "ground_state": {"method": "r²SCAN+U+rVV10", "program": "dft", "energy_above_hull_meV_per_atom": 7}, "notes_on_the_results": {"notes": ["By their coarse meshes of k-points, the list's energies can be several meV off.", "The crystal lies 7 meV per atom above another structure of this formula, one built by analogy with a form of CsTi₂Cl₇, in space group P2/c.", "Spins are parallel out to 3.28 Å, and opposed in all of the Ti–Ti pairs at 3.53 Å. The spins form alternating (101) layers, 2.2 to 2.5 Å apart.", "This is the lowest state found from 18 collinear starts. The list's distances and energies, per Ti, are from rougher runs with fewer k-points, on the structure relaxed from parallel spins. With the two compared states relaxed and with the full k-points, this state lies 7.6 meV per Ti below parallel spins. The list leaves out further states, from −4.0 up.", "The electrons with a U may settle in several states, and this is the lowest that a search found in this cell. A run that starts from free atoms' orbitals, with high parallel spins, ends instead in another insulating state. That lies 19 meV per atom above the lowest state that a search of the orbitals finds, with both on a starting guess that a learned potential had relaxed and DFT hadn't."]}}